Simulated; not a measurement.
{"formula": "MgAl2Se4", "space_group": "R-3m", "property": "point defect", "of": {"defect": "F on Se's site", "site": ["Se", "6c", 0, 0, 0.2962]}, "method": {"name": "HSE06 supercell at one k-point, with the atoms held where r²SCAN+rVV10 left them after a search in PBEsol, and corrected for its size", "program": "VASP 6.6.1, with our DFT code for the band gap and the permittivities, and pydefect 0.10.1 for the correction", "known_error": "Twenty donors' levels were 0.13 eV from measured ones on average, but the eight deeper than 0.1 eV were 0.3 off and the worst 1.2."}, "notes": ["Charges from +1 to −1 were calculated, in a supercell of 49 atoms whose images lie 10.3 Å apart. There, at one mean-value k-point, away from Γ, VASP relaxed twelve defect structures with PBEsol, and then, with r²SCAN+rVV10, the best at each charge that the defect held. A relaxation stops, often at its first step in the second functional, once it is predicted to gain under 4 meV more in the first or 8 meV in the second, and that gain is counted. One that runs out of steps may have up to 50 meV left. The size correction (after Kumagai and Oba) uses a static permittivity of 6.4 to 9.0 by axis. Of two sites it is on the one that is lowest at a charge of +1, by 1.10 eV in PBEsol. Its other charges were started only there, and on another site its levels may differ.", "Only the nearest neighbours are listed, so longer bonds may be left out.", "The remaining notes are on the crystal's structure and ground state.", "The gap in r²SCAN+rVV10 is typically 20 to 30% too narrow, by our tests."], "caution": "Some of these results are doubtful; see the notes after them.", "structure": {"cell": {"a": 3.875, "c": 38.693}, "sites": [["Mg", "3a", 0, 0, 0], ["Al", "6c", 0, 0, 0.2372], ["Se", "6c", 0, 0, 0.1234], ["Se", "6c", 0, 0, 0.2962]], "relaxed_in": "r²SCAN+rVV10", "starting_structure": "a calculated one from the Materials Project"}, "values": {"host_band_gap_eV": 2.08, "stable_charges": [1, -1], "further_charges_may_be_stable": true, "transition_levels": [{"charges": "+1/-1", "above_valence_band_eV": 1.92, "below_conduction_band_eV": 0.16}]}, "ground_state": {"method": "r²SCAN+rVV10", "program": "our DFT code", "energy_above_hull_meV_per_atom": 23, "magnetic_order": "none"}, "notes_on_the_results": {"notes": ["VASP then ran HSE06 on four of the defect's structures and on the perfect cell, with the atoms held. Those are the states that were stable in r²SCAN or might become so, and the hybrid hasn't tested any other charge. The valence-band top is the perfect cell's highest level, moved by r²SCAN's step from its k-point to the true top, and the gap of 2.1 eV is HSE06's by our DFT code.", "As the Fermi level rises through the gap, the defect's charge goes from +1 to −1. (+1/−1) lies 1.92 eV above the valence-band top and 0.16 eV below the conduction-band bottom. It takes more than one electron at once (negative U), and there the charge 0 lies 0.12 eV higher by a hydrogen-like estimate.", "Counting from the valence-band top, the study from r²SCAN+rVV10's energies, in the same gap, has (+1/0) at 1.80 eV; (0/−1) at 1.94 eV. That study's energy at a charge of 0 isn't plain r²SCAN's, whose self-interaction tends to spread a carrier. The trapped electron's energy is taken from its orbital, as calculated in the same structure without that carrier. Not all of that study's levels are settled.", "At a charge of +1, it has 1 Al at 1.70 Å, where Se had 1 Al at 2.29 Å and 3 Mg at 2.66 Å (of which 3 Mg are now 3.00 to 3.23 Å away), and lies 0.5 Å off the site. At a charge of −1, it has 3 Mg at 2.06 Å, where Se had 1 Al at 2.29 Å and 3 Mg at 2.66 Å (of which 1 Al is now 2.82 Å away), and lies 1.0 Å off the site.", "A charge of 0 came out stable in r²SCAN, and here its energy is only an estimate, so the level that skips it may be false.", "The remaining notes are on the crystal's structure and ground state.", "The crystal lies 23 meV per atom above another structure of this formula, one built by analogy with a form of ZnAl₂Se₄, in space group I-4."]}, "run_times": {"this_property": ["Our DFT code, r²SCAN single point, 2 runs (7 atoms): 10 s (256 k-points) and 11 s (64 k-points) on 4 vCPUs.", "Our DFT code, r²SCAN single point with band energies, 3 runs (7 atoms): from 6 s (128 k-points, bands at 4 k-points) to 9 s (64 k-points, bands at 59 k-points) on 4 vCPUs, summing to 23 s.", "Our DFT code, HSE06 single point with band energies (7 atoms, 64 k-points, bands at 2 k-points): 21 s on 16 vCPUs (AMD EPYC).", "Our DFT code, r²SCAN DFPT Γ-point phonons, permittivity and Born charges with their ground state (7 atoms, 98 k-points, 392-point k-mesh for the density and further k-points of its own for the field's response): 3.4 min on 4 vCPUs (Intel Xeon Platinum 8259CL).", "pydefect, finite-size charge corrections, 16 runs: 2 to 3 s each on 4 vCPUs, summing to 39 s.", "Its runs, timed or not, include those on the perfect crystal, and the semilocal search for the defect's structures."]}}